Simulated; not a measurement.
{"formula": "TiNb3O6", "space_group": "R-3", "property": "band gap under pressure", "method": {"name": "r²SCAN+U (U = 1.4 eV on Ti), from cells of slightly less and more volume with the shape and atoms relaxed, at 0 K", "program": "dft", "known_error": "In our tests of r²SCAN on nine mostly stiff crystals without moments, the gap's dE/d ln V was on average 1.0 eV from the measured one and its dE/dP 7 meV per GPa, though a soft crystal's error per GPa can be many times that."}, "notes": ["The remaining notes are on the crystal's structure and ground state.", "In our tests on oxides, the gap in r²SCAN with a U missed measured ones by 0.5 eV on average, and was about as often too wide as too narrow."], "caution": "Some of these results are doubtful; see the notes after them.", "structure": {"cell": {"a": 7.933, "c": 14.421}, "sites": [["Ti", "6c", 0, 0, 0.2266], ["Nb", "18f", 0.0215, 0.2169, 0.4223], ["O", "18f", 0.0271, 0.2063, 0.6732], ["O", "18f", 0.0768, 0.2377, 0.1666]], "relaxed_in": "r²SCAN+U (U = 1.4 eV on Ti)", "starting_structure": "a calculated one from the Materials Project"}, "values": {"gap_slope_with_pressure_meV_per_GPa": 1.2, "gap_slope_with_log_volume_eV": -0.19, "least_direct_gap_slope_with_log_volume_eV": -0.81, "hydrostatic_bulk_modulus_GPa": 164}, "ground_state": {"method": "r²SCAN+U", "program": "dft", "energy_above_hull_meV_per_atom": 0, "band_gap_eV": 0.76, "magnetic_order": "none"}, "notes_on_the_results": {"notes": ["With 2% less and more volume (steps of 0.02 in ln V), and the shape and atoms relaxed, the pressure changes by +3.42 and −3.13 GPa, which is a bulk modulus of 164 GPa. Each 1% of volume changes a by 0.34% and c by 0.32%.", "The r²SCAN+U gap changes by +4 meV when squeezed and by −4 meV when stretched, so dE/d ln V is −0.19 eV and dE/dP is 1.2 meV per GPa.", "The least direct gap changes by +19 meV when squeezed and by −13 meV when stretched, so its dE/d ln V is −0.81 eV and its dE/dP is 5.0 meV per GPa.", "A slope of under 1 eV in the volume is within the method's error, so even its sign is unsure."]}, "run_times": {"this_property": ["r²SCAN+U relaxation in a fixed cell, 5 runs (20 atoms, 162 k-points): from 21 s to 45 s (both of those: 5 steps) on 16 vCPUs, summing to 2.7 min.", "r²SCAN+U single point with band energies, 3 runs (20 atoms, 162 k-points): from 12 s (bands at 30 k-points) to 19 s (bands at 40 k-points) on 16 vCPUs, summing to 48 s.", "Together these used 56 vCPU-minutes."]}}